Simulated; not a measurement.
{"formula": "Zn8Se7S", "space_group": "F-43m", "property": "point defect", "of": {"defect": "N on S's site"}, "method": {"name": "HSE06 supercell at one k-point, with the atoms relaxed from where r²SCAN left them after a search in PBEsol, and corrected for its size, with r²SCAN's changes of energy in a larger supercell of 128 atoms", "program": "VASP 6.6.1, with our DFT code for the band gap and the permittivities, and pydefect 0.10.1 for the correction", "known_error": "Only two deep acceptors' levels were checked, which were 0.06 and 0.13 eV deeper than measured; those tests had no larger supercell and no relaxation in the hybrid."}, "notes": ["Charges from +1 to −1 were calculated, in a supercell of 64 atoms whose images lie 11.3 Å apart. There, at one mean-value k-point, away from Γ, VASP relaxed eight defect structures with PBEsol, and then, with r²SCAN, the best at each charge that the defect held. A relaxation stops, often at its first step in the second functional, once it is predicted to gain under 4 meV more in the first or 8 meV in the second, and that gain is counted. One that runs out of steps may have up to 50 meV left. The size correction (after Kumagai and Oba) uses a static permittivity of 9.4.", "Only the nearest neighbours are listed, so longer bonds may be left out.", "The remaining notes are on the crystal's structure and ground state.", "The gap in r²SCAN is typically 20 to 30% too narrow, by our tests."], "caution": "Some of these results are doubtful; see the notes after them.", "values": {"host_band_gap_eV": 2.47, "stable_charges": [0, -1], "transition_levels": [{"charges": "0/-1", "above_valence_band_eV": 0.12, "below_conduction_band_eV": 2.35, "kind": "shallow acceptor"}]}, "structure": {"cell": {"a": 11.264}, "sites": [["Zn", "16e", 0.1252, 0.1252, 0.1252], ["Zn", "16e", 0.6216, 0.6216, 0.6216], ["Se", "4a", 0, 0, 0], ["Se", "24g", 0.5006, 0.25, 0.25], ["S", "4b", 0.5, 0.5, 0.5]], "relaxed_in": "r²SCAN", "starting_structure": "an ordered model of a disordered alloy, made by putting other elements into a structure from the Materials Project or the Crystallography Open Database and relaxing it with the learned potential PET-OMat"}, "ground_state": {"method": "r²SCAN", "program": "our DFT code", "energy_above_hull_meV_per_atom": 5, "magnetic_order": "none"}, "notes_on_the_results": {"notes": ["VASP then relaxed the perfect cell and four of the defect's structures in HSE06, on the same lattice. The perfect cell's atoms hardly moved. The valence-band top is the perfect cell's highest level, moved by r²SCAN's step from its k-point to the true top, and the gap of 2.5 eV is HSE06's by our DFT code.", "With r²SCAN, VASP also relaxed the states that are stable or nearly so in a larger supercell, of 128 atoms whose images lie 15.9 Å apart, and corrected them likewise. That changed their energies by +0.07 eV at 0 and −0.01 eV at −1. HSE06 wasn't run in that cell, and its energies at those charges are given the same changes.", "As the Fermi level rises through the gap, the defect's charge goes from 0 to −1. (0/−1) is shallow: no deeper state of its hole was found, and a hydrogen-like model with a calculated band mass of 0.75 free-electron masses binds it by roughly 0.12 eV. No positive state was found to be stable in the gap (though the crossing (+1/−1) lies only 0.08 eV inside the valence band).", "Counting from the valence-band top, the study from r²SCAN's energies, in the same gap, has (0/−1) shallow, about 0.12 eV from the valence-band top by a hydrogen-like model.", "At a charge of −1, it has 4 Zn at 1.97 Å, where S had 4 Zn at 2.37 Å.", "At a charge of +1 it can rearrange, but the best such structure that was found misses being stable by 0.27 eV where it comes nearest: it has 3 Zn at 2.03 Å and 1 Se at 2.01 Å, where S had 4 Zn at 2.37 Å (of which 1 Zn is now 4.13 Å away), and lies 1.1 Å off the site, and one Se atom has moved 1.0 Å towards the defect's site.", "The defect's own relaxation in HSE06 gained 0.01 eV at +1, 0.01 eV at 0 and 0.00 eV at −1.", "These further numbers aren't settled. Another state at a charge of 0 isn't counted, since some of the charge is in a band. If it is counted, then by HSE06's own states, at +1, 0 and −1, (0/−1) lies 0.11 eV above the valence-band top. The energy of so spread a hole depends on the cell. At its one k-point, the perfect crystal's highest filled level lies 0.13 eV below the valence-band top, and the hole gains up to 0.09 eV by exchange with itself.", "A shallow level's depth isn't the hybrid's own, since the model takes its mass and permittivity from the study in r²SCAN. HSE06 often makes so wide a gap too narrow, by a few tenths of an eV or, in the widest, by over 2 eV, so levels may lie further from one edge or both than is given, and one just inside the true gap may be missed."]}, "run_times": {"this_property": ["Our DFT code, r²SCAN single point (16 atoms, 3×3×3 k-mesh): 11 s on 4 vCPUs (AMD EPYC).", "Our DFT code, HSE06 single point with band energies (16 atoms, 3×3×3 k-mesh, bands at 1 k-point): 40 s on 16 vCPUs (AMD EPYC).", "Our DFT code, r²SCAN single point with band energies (16 atoms, 4×4×4 k-mesh, bands at 4 k-points): 17 s on 4 vCPUs (AMD EPYC).", "Our DFT code, r²SCAN DFPT Γ-point phonons, permittivity and Born charges with their ground state (16 atoms, 4×4×4 k-mesh, further k-points of its own for the field's response): 63 s on 16 vCPUs (AMD EPYC).", "pydefect, finite-size charge corrections, 10 runs: 2 to 3 s each on 4 vCPUs (AMD EPYC), summing to 24 s.", "Its runs, timed or not, include those on the perfect crystal, and the semilocal search for the defect's structures."]}}